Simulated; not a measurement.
{"material": "amorphous In₄₇Zn₂₇Zr₁₆Ga₁₀ oxide", "nominal_atomic_percent": {"Ga": 4.09, "In": 19.22, "O": 59.1, "Zn": 11.04, "Zr": 6.54}, "how_its_cells_were_made": "The learned potential PET-MAD-S 1.6 cooled 6 melts of about 100 atoms (starting temperature 3100 to 3600 K) at 69 to 240 K/ps, with its pressure corrected to DFT's, to 45% of their starting temperature, and then to 300 K in a few ps. VASP, in r²SCAN+rVV10 without spin, then relaxed each glass's atoms and volume at 0 K. Springs kept the hot anions from pairing. So fast a quench leaves more disorder than a real glass has, and the composition may really crystallise or unmix.", "cell": "Number 2 of 6. One cell's values scatter about the glass's.", "atoms_in_the_cell": {"Ga": 5, "In": 19, "O": 59, "Zn": 11, "Zr": 6}, "structure": {"method": "A learned potential's quench, last relaxed in r²SCAN+rVV10 by our DFT code.", "cubic_cell_side_angstrom": 10.819, "positions_angstrom": {"Ga": [[6.33, 9.95, 6.28], [7.99, 0.43, 0.11], [10.74, 3.27, 0.72], [2.94, 10.66, 8.26], [2.6, 3.02, 6.49]], "In": [[0.41, 0.06, 5.9], [2.05, 3.33, 3.38], [8.48, 1.82, 5.7], [3.17, 0.45, 4.71], [7.31, 10.4, 3.18], [1.58, 0.63, 0.29], [8.49, 5.34, 7.22], [9.22, 8.48, 4.72], [0.22, 5.44, 5.23], [6.05, 1.03, 8.94], [7.43, 3.77, 10.45], [7.62, 8.04, 9.27], [5.36, 4.77, 2.24], [5.0, 8.4, 3.92], [2.29, 5.9, 8.15], [10.39, 0.82, 2.93], [3.29, 3.13, 9.45], [7.92, 2.89, 2.75], [10.5, 3.03, 8.31]], "O": [[2.96, 10.0, 1.29], [2.3, 10.11, 6.57], [6.07, 0.38, 0.25], [0.53, 4.92, 3.25], [0.5, 4.99, 0.52], [4.55, 10.38, 9.14], [5.48, 9.73, 2.38], [9.1, 7.03, 8.31], [7.19, 0.5, 7.13], [2.35, 4.49, 5.17], [9.1, 6.47, 5.41], [0.01, 7.78, 3.46], [5.98, 6.71, 3.07], [8.46, 0.81, 1.83], [4.15, 5.13, 7.46], [10.18, 4.23, 6.63], [0.89, 2.25, 1.99], [9.54, 2.52, 4.02], [3.43, 7.74, 8.05], [7.58, 3.32, 6.83], [7.9, 1.82, 9.7], [3.31, 5.12, 10.11], [8.56, 5.84, 2.79], [3.31, 4.96, 2.49], [1.36, 10.44, 3.99], [6.42, 5.47, 0.57], [9.42, 10.67, 4.56], [4.47, 2.72, 5.98], [8.48, 9.95, 9.69], [2.96, 7.95, 3.49], [6.94, 1.36, 4.22], [6.48, 8.31, 0.16], [10.02, 1.29, 7.17], [3.28, 1.87, 0.22], [6.17, 2.95, 1.41], [7.08, 9.01, 4.89], [1.24, 6.88, 6.4], [4.75, 10.12, 5.31], [1.69, 10.07, 9.48], [6.33, 6.23, 8.84], [6.54, 5.7, 6.25], [8.33, 8.67, 2.65], [3.85, 7.71, 0.04], [1.26, 7.4, 1.14], [5.48, 3.08, 8.96], [1.71, 1.89, 5.3], [8.98, 3.56, 1.1], [6.48, 4.05, 3.9], [10.02, 9.32, 6.75], [0.86, 7.01, 9.18], [1.74, 3.85, 8.0], [0.38, 2.2, 10.1], [4.27, 7.16, 5.48], [9.08, 4.42, 9.18], [9.11, 6.92, 0.45], [0.26, 10.33, 1.46], [3.02, 1.66, 7.93], [6.38, 8.67, 7.6], [3.81, 1.89, 3.23]], "Zn": [[7.38, 5.8, 4.43], [4.77, 1.61, 1.38], [3.12, 6.09, 4.24], [4.98, 6.24, 10.24], [2.05, 8.25, 10.14], [5.36, 2.45, 4.28], [2.37, 5.77, 0.86], [10.76, 7.83, 7.65], [10.12, 6.01, 9.86], [9.03, 10.62, 8.0], [2.67, 8.23, 6.21]], "Zr": [[4.74, 9.5, 0.4], [7.47, 7.22, 1.61], [5.2, 7.04, 7.31], [1.5, 8.93, 2.47], [5.68, 3.9, 7.04], [10.41, 6.27, 2.05]]}}, "density": {"method": "The volume that VASP's r²SCAN+rVV10 gave after the learned potential's quench.", "known_error": "It was 4% from the measured density (root mean square) in 45 oxide glasses and dense films.", "g_per_cm3": 6.22}, "thermal_conductivity": {"method": "Calculated by the harmonic theory of Allen and Feldman, in r²SCAN+rVV10 without spin, by our plane-wave PAW DFT code. That relaxed the cell's atoms again at its volume, to 0.003 eV/Å, and found its force constants by perturbation theory, at 500 eV and Γ. They were interpolated to 4×4×4 wavevectors, with the long-ranged forces of the Born charges. A mode's diffusivity sums its couplings to the others by the heat flux, and we gave that sum's delta function a Gaussian's standard deviation of 1 meV, which is four spacings of the lower half of the modes. The modes have Bose–Einstein statistics, and the structure is frozen at every temperature. Anharmonicity, the long free paths of sound waves, any electrons' heat and a film's interfaces are left out.", "known_error": "It usually reads low, and it failed its check on films. For about 55 bulk oxide glasses at room temperature, it gave a median 0.8 of the measured value, and 0.65 to 1.1 for eight in ten. About a quarter of those were measured as diffusivities, which we multiplied by our own heat capacities. For 19 oxide and nitride films the median was 0.8 too, but that range was 0.5 to 1.6, and it predicted the changes between one laboratory's films no better than assuming none. In–Zn and In–Ga–Zn oxides read 0.45 to 0.75, and no oxide of Hf or Zr could be checked. Other temperatures are nearly unchecked, and the cold values can be much lower still, as Si₃N₄'s was at 100 K.", "at_300_k_w_per_m_k": 0.82, "along_x_y_and_z_at_300_k_w_per_m_k": [0.785, 0.832, 0.844], "by_temperature_w_per_m_k": {"100 K": 0.454, "150 K": 0.602, "200 K": 0.703, "250 K": 0.773, "300 K": 0.82, "400 K": 0.878, "500 K": 0.909, "600 K": 0.927}}, "dielectric_response": {"method": "Perturbation theory in r²SCAN+rVV10 by our DFT code, on a shifted 2×2×2 mesh, with the ions' part from the harmonic modes at Γ. One soft mode can dominate that part in a cell.", "known_error": "These weren't themselves checked against measurements. In 356 oxide cells both constants were a median 2% above those of a method in VASP, whose static constant erred by about 25% against measured oxides. That one was 1.6 to 1.8 times too high for five of nine films with much La or Zr, and only 0.4 to 0.6 of the four highest measured constants, those of Nb₂O₅, SrTa₂O₆, LaLuO₃ and a bismuth borate.", "electronic_dielectric_constant": 4.34, "static_dielectric_constant": 16.3, "mean_born_charges_e": {"Ga": 2.93, "In": 3.3, "O": -2.22, "Zn": 2.19, "Zr": 4.96}}, "notes_on_the_results": {"remarks": ["2 of the 6 melts showed Bragg peaks at first, and ended amorphous only when cooled again, faster."]}, "run_times": ["r²SCAN+rVV10 relaxation, perturbation theory with a field and Allen–Feldman sums in our DFT code (100 atoms): 664 s on 16 vCPUs (AMD EPYC)."]}